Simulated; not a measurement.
{"formula": "CaPdSi", "space_group": "P2_1/c", "property": "electron–phonon coupling and superconductivity", "method": {"name": "Harmonic phonons and their coupling to the electrons by linear response in r²SCAN, without spin–orbit coupling, and then the isotropic Eliashberg equations, with an assumed μ* of 0.13, the conventional value (arXiv:cond-mat/9604124), which we take at the phonons' root mean square energy", "program": "dft", "known_error": "In our tests on 39 superconductors it gave 0.3 to 5.5 times the measured transition temperature, and typically 1.3 times, on 20 its λ was typically 1.5 times the value inferred from experiment, and a few metals that hardly superconduct, or don't, got transitions of up to 12 K."}, "notes": ["The mesh of phonons stands for a supercell 12 Å wide. The electrons' smearing of 0.4 eV, with which the phonons were calculated, can hide a weak charge-density wave. For the sums over the Fermi surface, the phonons and their coupling were interpolated onto a much denser mesh.", "Our own script gets the gap at 0 K, which is Δ and not 2Δ, from the isotropic transition by Mitrović's fit, the coherence length from that gap, and the penetration depth from λ and the plasma energy, as means over directions for a crystal without defects."], "caution": "The crystal's structure or ground state is in some doubt; see the notes after the results.", "structure": {"cell": {"a": 5.883, "b": 5.752, "c": 7.767, "beta": 116.54}, "sites": [["Ca", "4e", 0.2038, 0.1284, 0.3845], ["Pd", "4e", 0.3862, 0.6121, 0.3119], ["Si", "4e", 0.2184, 0.6191, 0.5464]], "relaxed_in": "r²SCAN", "starting_structure": "a calculated one from the Materials Project"}, "values": {"electron_phonon_coupling_lambda": 0.53, "lambda_by_the_element_that_moves": {"Ca": 0.11, "Pd": 0.27, "Si": 0.14}, "three_lowest_branches_share_of_lambda_percent": 28, "most_strongly_coupled_share_of_the_zone_that_gives_half_of_lambda_percent": 45, "superconducting_temperature_K": 1.3, "superconducting_temperature_at_other_mu_star_K": {"0.10": 2.1, "0.16": 0.69}, "superconducting_temperature_anisotropic_K": 1.4, "superconducting_temperature_by_mcmillans_formula_K": 1.5, "superconducting_temperature_by_allen_and_dynes_formula_K": 1.5, "superconducting_gap_meV": 0.19, "gap_spread_percent": 57, "london_penetration_depth_nm": 84, "coherence_length_nm": 290, "sommerfeld_coefficient_with_phonon_enhancement_mJ_per_K2_per_mol_of_formula_units": 4.1, "states_of_both_spins_at_fermi_level_per_eV_per_atom": 0.38, "plasma_energy_eV": 2.9, "root_mean_square_fermi_speed_1e6_m_per_s": 0.41, "coupling_weighted_logarithmic_mean_phonon_energy_meV": 14, "coupling_weighted_root_mean_square_phonon_energy_meV": 20, "lambda_times_mean_square_phonon_energy_meV2": 210, "phonon_energy_below_which_half_of_lambda_lies_meV": 13, "highest_phonon_energy_meV": 47}, "ground_state": {"method": "r²SCAN", "program": "dft", "energy_above_hull_meV_per_atom": 7, "magnetic_order": "none"}, "notes_on_the_results": {"notes": ["The anisotropic transition temperature is from equations that let the gap vary over the Fermi surface, and follow the density of states away from the Fermi level. At a quarter of that temperature, the middle 90% of the states at the Fermi level have gaps of 0.14 to 0.25 meV, a spread of 57% of their mean.", "With an eighth of the points on the mesh for the Fermi surface, λ comes out 2% higher, and the transition 0.2 K higher. The full mesh's density of states is within 3% of the converged one. The phonons' own mesh wasn't refined. At q = (0, 0, 0.5), q = (0, 0.5, 0), q = (0.5, 0, 0), q = (0.5, 0, −0.5), q = (0.5, 0.5, 0) and q = (0.5, 0.5, −0.5) in the reciprocal axes of the cell that is given, where a distortion would double the primitive cell, the phonons are merely interpolated, so an instability there could be missed.", "The remaining notes are on the crystal's structure and ground state.", "Learned potentials relaxed some other structures of this formula and put them higher, and DFT didn't calculate them, so one may still be lower."]}, "run_times": {"this_property": ["r²SCAN single point, 2 runs (12 atoms): 8 s (36 k-points) and 22 s (392 k-points) on 4 vCPUs.", "r²SCAN relaxation (12 atoms, 160 k-points, 3 steps): 20 s on 4 vCPUs (Intel Xeon 6975P-C).", "r²SCAN DFPT electron–phonon coupling with its ground state, Boltzmann resistivity and Eliashberg equations (12 atoms, 162 k-points, 6-point q-mesh, 3,072-point fine k- and q-mesh): 42 min on 60 vCPUs (AMD EPYC).", "Together these used 42 vCPU-hours."]}}